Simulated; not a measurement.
{"formula": "Li2CoOF3", "space_group": "P4_1", "property": "orbital make-up of the electronic states", "method": {"name": "r²SCAN+U (U = 2.3 eV on Co), with Löwdin's projections of the states", "program": "our DFT code", "known_error": "In our tests on eleven compounds of Cr to Ni, VASP's U, which acts on other orbitals than our DFT code's, gave the d states 1 to 9 points more of the valence edge, in one made the lowest empty state another band's, and moved the d states' centre up by up to 0.4 eV and the anion's p down by up to 0.6 in the five where those were compared, while another choice of orbitals often changes a share by 10 to 60% of itself."}, "notes": ["Our DFT code projects the states on free atoms' orbitals, made orthogonal by Löwdin's method, and our own script averages over energy, so counts and shares are approximate.", "A shell's centre is the mean energy of the middle 80% of its filled states, over all its element's atoms, and its marks are the means around their 10% and 90% points. Its count includes its share of the bonds, so a formally empty shell has one too.", "What a shell has below the lowest energy that is counted, as in the 2s bands of N, O and F, is left out, so its count can be short.", "Energies are from the valence-band top, and states are counted down to −12 eV. A shell may have gaps between its marks, so its centre is a mean and needn't be a level. Weight in a distant band can pull a mark far out, and the centre too.", "The U lowers the filled states of the shell that it acts on and raises the empty ones, so these figures depend on its size.", "The shares of the highest filled and the lowest empty state are means over any states that are degenerate with them. Those within 0.3 eV can differ, since a flatter band nearby can outweigh that state.", "The rest of the states lies in shells that aren't named, such as most elements' outer s, or in no orbital, as between the atoms. Most metals' empty p shells aren't projected on, so their neighbours' counts and shares take in part of that weight.", "The remaining notes are on the crystal's structure and ground state.", "In our tests on five chlorides and bromides, the gap in r²SCAN with a U was up to 1.5 eV too narrow. We have tested no fluoride, whose gap may be several eV too narrow.", "r²SCAN+U can choose the wrong magnetic order, or give one to a crystal that really has none."], "caution": "The crystal's structure or ground state is in some doubt; see the notes after the results.", "structure": {"cell": {"a": 5.79, "c": 8.474}, "sites": [["Li", "4a", 0.0023, 0.239, 0], ["Li", "4a", 0.2435, 0.2579, 0.3742], ["Co", "4a", 0.2573, 0.4799, 0.737], ["O", "4a", 0.2658, 0.528, 0.5146], ["F", "4a", 0.0048, 0.2475, 0.7555], ["F", "4a", 0.0277, 0.7328, 0.749], ["F", "4a", 0.2436, 0.4881, 0.9885]], "relaxed_in": "r²SCAN+U (U = 2.3 eV on Co)", "starting_structure": "a calculated one from the Materials Project"}, "values": {"filled_shells": {"Co 3d": {"electrons_per_atom": 6.8, "centre_eV": -4.47, "lower_mark_eV": -6.6, "upper_mark_eV": -1.1}, "O 2p": {"electrons_per_atom": 5.1, "centre_eV": -2.17, "lower_mark_eV": -5.2, "upper_mark_eV": -0.4}, "F 2p": {"electrons_per_atom": 5.8, "centre_eV": -3.55, "lower_mark_eV": -5.1, "upper_mark_eV": -2.2}}, "shares_within_0.3_eV_of_the_valence_band_top_percent": {"O 2p": 55, "Co 3d": 31, "F 2p": 12, "the rest": 3}, "shares_within_0.3_eV_of_the_conduction_band_bottom_percent": {"Co 3d": 80, "O 2p": 16, "F 2p": 3, "the rest": 1}, "shares_of_the_highest_filled_state_percent": {"O 2p": 59, "Co 3d": 26, "F 2p": 12, "the rest": 2}, "shares_of_the_lowest_empty_state_percent": {"Co 3d": 82, "O 2p": 14, "F 2p": 3, "the rest": 1}}, "ground_state": {"method": "r²SCAN+U", "program": "our DFT code", "energy_above_hull_meV_per_atom": 93, "magnetic_order": "antiferromagnetic", "kind_of_order_is_decided_in_this_method": false}, "notes_on_the_results": {"notes": ["The remaining notes are on the crystal's structure and ground state.", "Another structure of this formula, one from the Materials Project in space group C2/m, lies 7 meV per atom below the crystal.", "The electrons with a U may settle in several states, and this is the lowest that a search found in this cell."]}, "run_times": {"this_property": ["Our DFT code, r²SCAN+U single point with density of states (56 atoms, 3×3×3 k-mesh, 7×7×7 k-mesh for the density of states, spin-polarised): 4.2 min on 16 vCPUs (Intel Xeon)."]}}